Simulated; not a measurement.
{"formula": "Pd5Pt5Cu2", "space_group": "C2/m", "property": "relaxed structure and formation energy", "method": {"name": "r²SCAN", "program": "our DFT code", "known_error": "On alloys and other crystals with few anions or none in our tests, it missed measured formation enthalpies by 0.05 eV per atom and volumes by 1.5% on average. Its competing phases and elements may have used any of our builds. Put on one zero, their energies agreed within 0.13 meV per atom in nine of ten, but about one magnetic run in fifty ended in another state."}, "notes": ["A learned potential took the relaxation's first steps, and DFT finished it. No distortion of lower symmetry was looked for, except any that an order of spins or orbitals brings, so the crystal may be unstable against one.", "The values with spin–orbit coupling rest on a further run, with no atom moved. All the others leave it out.", "The hull is built from a list of measured and predicted phases of these elements, in the same method. Most of those were relaxed by a learned potential and then loosely by DFT, which in a few left the potential's cell as it was.", "In our tests the cohesive energies of 22 transition metals missed by 0.4 eV per atom on average, and a compound carries its elements' errors in proportion.", "The states at the Fermi level are averaged over about 0.1 eV.", "A label such as Pd1 counts that element's sites, in the structure's order.", "The formation energy is relative to fcc Pd (ferromagnetic in r²SCAN, unlike the real metal; the moments lower that metal by about 10 meV per Pd atom), fcc Pt and fcc Cu."], "values": {"formation_energy_eV_per_atom": -0.07, "energy_above_hull_meV_per_atom": 22, "cohesive_energy_eV_per_atom": 4.79, "band_gap_eV": 0.0, "states_at_fermi_level_per_eV_per_atom": 1.27, "unenhanced_sommerfeld_coefficient_mJ_per_K2_per_mol_of_atoms": 3.0, "density_g_per_cm3": 15.56, "volume_Å3_per_atom": 14.54, "magnetic_order": "none", "formation_energy_with_spin_orbit_eV_per_atom": -0.072, "band_gap_with_spin_orbit_eV": 0.0, "states_at_fermi_level_with_spin_orbit_per_eV_per_atom": 1.24, "dimensions_of_bonding": 3, "is_polar": false, "nearest_neighbours_Å": {"Pd–Cu": 2.7, "Pd–Pt": 2.71, "Pt–Cu": 2.71}, "neighbours": {"Pd1": "6 Pt (2 at 2.71 and 4 at 2.73 Å), 2 Pd at 2.71 Å and 4 Cu at 2.74 Å [cuboctahedron]", "Pd2": "2 Cu at 2.70 Å, 3 Pd (1 at 2.71, 1 at 2.72 and 1 at 2.78 Å) and 7 Pt at 2.73 to 2.81 Å [cuboctahedron]", "Pd3": "5 Pt (1 at 2.71, 2 at 2.74 and 2 at 2.75 Å), 4 Pd (3 at 2.72 and 1 at 2.78 Å) and 3 Cu (1 at 2.73 and 2 at 2.74 Å) [cuboctahedron]", "Pt1": "8 Pd (4 at 2.73 and 4 at 2.75 Å), 2 Cu at 2.74 Å and 2 Pt at 2.78 Å [cuboctahedron]", "Pt2": "6 Pd (2 at 2.71, 2 at 2.74 and 2 at 2.81 Å), 2 Cu at 2.71 Å and 4 Pt (2 at 2.72, 1 at 2.78 and 1 at 2.79 Å) [cuboctahedron]", "Pt3": "2 Cu at 2.72 and 2.73 Å, 5 Pt (2 at 2.72, 2 at 2.77 and 1 at 2.79 Å) and 5 Pd (2 at 2.73, 2 at 2.74 and 1 at 2.79 Å) [cuboctahedron]", "Cu": "7 Pd (2 at 2.70, 1 at 2.73 and 4 at 2.74 Å) and 5 Pt at 2.71 to 2.74 Å [cuboctahedron]"}, "shortest_distances_of_other_pairs_Å": {"Cu–Cu": 3.87}, "lowest_mixture_of_other_formulas": [{"formula": "Pd5Pt2Cu", "space_group": "Immm", "share_of_atoms": 0.667, "formation_energy_eV_per_atom": -0.067, "structure_is_by_analogy": true}, {"formula": "Pt3Cu", "space_group": "Cmmm", "share_of_atoms": 0.333, "formation_energy_eV_per_atom": -0.141, "structure_is_from": "Alexandria"}], "energy_above_that_mixture_meV_per_atom": 22}, "structure": {"cell": {"a": 11.662, "b": 3.867, "c": 8.657, "beta": 116.63}, "sites": [["Pd", "2a", 0, 0, 0], ["Pd", "4i", 0.0789, 0, 0.7498], ["Pd", "4i", 0.1683, 0, 0.501], ["Pt", "2d", 0, 0.5, 0.5], ["Pt", "4i", 0.2458, 0, 0.249], ["Pt", "4i", 0.3349, 0, 0.9988], ["Cu", "4i", 0.4168, 0, 0.75]], "relaxed_in": "r²SCAN", "before_relaxation": {"source": "a calculated one from the Alexandria database", "space_group": "C2/m", "cell": {"a": 11.777, "b": 3.915, "c": 8.736, "beta": 116.56}, "sites": [["Pd", "2a", 0, 0, 0], ["Pd", "4i", 0.0796, 0, 0.7499], ["Pd", "4i", 0.1681, 0, 0.5008], ["Pt", "2d", 0, 0.5, 0.5], ["Pt", "4i", 0.2463, 0, 0.2491], ["Pt", "4i", 0.3344, 0, 0.9983], ["Cu", "4i", 0.4168, 0, 0.7499]]}}, "repeats": [{"of": "relaxation and ground state", "report": ["VASP relaxed Pd₅Pt₅Cu₂ again in r²SCAN, from our DFT code's structure but with its own starting spins, with VASP's own PAW files and energies of the elements. Our DFT code's values are in brackets.", "It has space group C2/m, with a = 11.669 Å (11.662 Å), b = 3.867 Å (3.867 Å), c = 8.660 Å (8.657 Å), β = 116.68° (116.63°), and no atom shifted by more than 0.002 Å within the cell.", "Formation energy: −0.069 eV per atom (−0.070).", "Volume: 14.55 Å³ per atom (14.54).", "Gap: 0.00 eV (0.00)."], "run_times": {"this_calculation": ["The learned potential PET-OMat, finite-difference Hessian to precondition DFT's relaxation, 2 runs (12 atoms): 13 to 15 s each on 4 vCPUs (AMD EPYC)."]}}], "notes_on_the_results": {"notes": ["Another structure of this formula, one from Alexandria in space group C2/m too but with its atoms arranged differently, lies 6 meV per atom below the crystal. That structure has a formation energy of −0.076 eV per atom and 14.5 Å³ per atom, and is listed with 12 atoms in its primitive cell. On its own mesh of k-points, that structure's gap is zero in r²SCAN.", "No lower state came from starting with parallel or opposed spins."]}, "run_times": {"relaxation_and_ground_state": ["The learned potential PET-MAD, first guess at the structure, which DFT may not use (12 atoms): 13 s on 4 vCPUs (AMD EPYC).", "Our DFT code, r²SCAN single point, 3 runs (12 atoms): from 12 s (60 k-points, spin-polarised) to 31 s (240 k-points, light settings) on 4 vCPUs, summing to 58 s.", "Our DFT code, r²SCAN single point, 19 runs: from 7 s to 22 s (both of those: 12 atoms, 200 k-points, spin-polarised, light settings) on 16 vCPUs, summing to 5.0 min.", "Our DFT code, r²SCAN relaxation, 2 runs (12 atoms): 9 s (240 k-points, 5 steps) and 24 s (525 k-points, 4 steps) on 16 vCPUs.", "Our DFT code, r²SCAN single point with band energies (12 atoms, 240 k-points, bands at 314 k-points): 28 s on 16 vCPUs (Intel Xeon).", "Our DFT code, r²SCAN single point with density of states (12 atoms, 108 k-points, 864-point k-mesh for the density of states): 30 s on 16 vCPUs (Intel Xeon).", "Our DFT code, r²SCAN+SOC single point with density of states (12 atoms, 108 k-points, 864-point k-mesh for the density of states): 89 s on 16 vCPUs (Intel Xeon).", "Together these used 2.2 vCPU-hours."]}}